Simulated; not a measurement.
{"formula": "B13C2", "space_group": "R-3m", "property": "phonon-limited electrical resistivity", "method": {"name": "Harmonic phonons and their coupling to the electrons by linear response in r²SCAN, without spin–orbit coupling, and then the Boltzmann equation, whose result our own script scales to the converged plasma energy", "program": "dft", "known_error": "In our tests it gave 0.35 to 1.6 times the measured resistivities of 37 compounds, and typically 0.85 times."}, "notes": ["The mesh of phonons stands for a supercell 12 Å wide. The electrons' smearing of 0.4 eV, with which the phonons were calculated, can hide a weak charge-density wave. For the sums over the Fermi surface, the phonons and their coupling were interpolated onto a much denser mesh.", "The resistivity that is given without an axis is the inverse of the conductivity's mean over directions, the mean free path is a mean too, and the plasma energy a root mean square.", "In our tests on 20 superconductors, λ in r²SCAN was typically 1.5 times the value inferred from experiment."], "caution": "Some of these results are doubtful; see the notes after them.", "structure": {"cell": {"a": 5.646, "c": 12.091}, "sites": [["B", "3a", 0, 0, 0], ["B", "18h", 0.1054, 0.8946, 0.3868], ["B", "18h", 0.1616, 0.8384, 0.1418], ["C", "6c", 0, 0, 0.1189]], "relaxed_in": "r²SCAN", "starting_structure": "a calculated one from the Materials Project"}, "values": {"resistivity_300K_microohm_cm": 47, "resistivity_by_axis_300K_microohm_cm": {"a": 66, "c": 29}, "resistivity_rise_300K_percent_per_K": 0.68, "resistivity_77K_microohm_cm": 0.93, "resistivity_of_8nm_wire_along_best_of_three_axes_300K_microohm_cm": 42, "current_weighted_mean_free_path_300K_nm": 4.4, "drude_lifetime_300K_fs": 10, "electronic_thermal_conductivity_by_wiedemann_franz_300K_W_per_m_K": 16, "plasma_energy_eV": 3.2, "plasma_energy_by_axis_eV": {"a": 2.7, "c": 4.1}, "root_mean_square_fermi_speed_1e6_m_per_s": 0.38, "states_of_both_spins_at_fermi_level_per_eV_per_atom": 0.2, "electron_phonon_coupling_lambda": 0.78, "transport_electron_phonon_coupling": 0.79, "phonon_energy_below_which_half_of_the_transport_coupling_lies_meV": 76, "phonon_energy_below_which_half_of_the_resistivity_at_77K_lies_meV": 28}, "ground_state": {"method": "r²SCAN", "program": "dft", "energy_above_hull_meV_per_atom": 0, "magnetic_order": "none"}, "notes_on_the_results": {"notes": ["In μΩ cm, the resistivity is 1207 times the transport coupling, λ_tr, over the square of the plasma energy in eV, times 0.53 for how fully 300 K excites the phonons, and times 0.97 for the rest: the current favours the states that scatter least, and the bands change within kT of the Fermi level. The rise with temperature and the value at 77 K are by Ziman's formula, which at 77 K lay 10 to 80% above the full Boltzmann equation in our tests.", "The wire is a square one along c, the best of three directions at right angles, whose walls scatter every electron diffusely. Wires in other directions may differ: in our two tests on cubic metals, they gave up to 7% more in NiAl, and about twice as much in ReO₃.", "The mean free path isn't scaled to the converged plasma energy, and its convergence with the mesh for the Fermi surface wasn't checked. With an eighth of the points on the mesh for the Fermi surface, the resistivity comes out within 1%, and the wire's differs by 1%. The full mesh's density of states is within 3% of the converged one. The phonons' own mesh wasn't refined. At q = (0, 0, 1.5) and q = (0.5, 0, 0.5) in the reciprocal axes of the cell that is given, where a distortion would double the primitive cell, the phonons are merely interpolated, so an instability there could be missed."]}, "run_times": {"this_property": ["r²SCAN single point, 2 runs (15 atoms): 6 s (80 k-points) and 11 s (784 k-points) on 4 vCPUs (AMD EPYC).", "r²SCAN relaxation (15 atoms, 7×7×7 k-mesh, 4 steps): 6 s on 16 vCPUs (AMD EPYC).", "r²SCAN DFPT electron–phonon coupling with its ground state, Boltzmann resistivity and Eliashberg equations (15 atoms, 432 k-points, 16-point q-mesh, 8,192-point fine k- and q-mesh): 29 min on 60 vCPUs (Intel Xeon).", "Together these used 29 vCPU-hours."]}}